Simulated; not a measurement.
{"layers_of": "dmpd", "formula": "C7H11", "series": "Only the coverage changes.", "abbreviations": {"dmpd": "2,4-dimethylpentadienyl, C7H11"}, "face": "Ru(0001)", "about": "Part of a network of reactions for the thermal atomic layer deposition of Ru on itself. The slab was cut from the crystal at rev-vdW-DF2's lattice (a = 2.711, c = 4.276 Å), and is 6.4 Å thick, with its lowest 50% of atoms held. In rev-vdW-DF2's tests of this slab with Cl, CO and an adatom, a finer k-mesh than the energies' moved an energy of adsorption by up to 0.01 eV (0.5%), a wider cell (where the site was the same) by 0.01 eV (0.6%), and more held layers by 0.07 eV (3.3%), where the percentages are of those energies' mean size.", "method": "Plane-wave PAW DFT in our DFT code. rev-vdW-DF2 made the structures and vibrations, from starts that learned potentials proposed, and r²SCAN+rVV10, optB88-vdW and RPBE are single points on those structures. optB88-vdW is close kin to rev-vdW-DF2, so their agreement shows little. RPBE has no dispersion, so it binds large fragments too weakly, to the slab and to each other. A star marks what is adsorbed. Energies are electronic, with no zero-point energy unless they say so. PET-MAD ran with D3 dispersion. The slab is Ru100, with its lowest 50 atoms held, in a cell of 1.59 nm² by 27.5 Å, with a dipole correction. Its k-mesh is 2×2 shifted for structures and 3×3 shifted for energies, which are extrapolated from a Gaussian smearing of 0.2 eV. Each energy had a search for lower electronic states. rev-vdW-DF2's also tested for a magnet, and the other methods have spin only where it found one. Each layer is the lowest that was found with every copy whole and touching the slab, and with no atom of the slab over about 1.8 Å from its site. It has to repeat with the cell, so an order that doesn't fit is missed. Copies may not come within bonding distance, of about 1.25 single bonds, except by metal, Si or B atoms, or as bare P. Nothing here tests a layer against breaking up, or against a compound of the film. The cell holds only a few copies, and some counts can't pack evenly in it. So where the binding jumps, and by how much, depends on the cell as well as on the ligand. ", "known_errors": ["Against 9 binding energies of H, O and small molecules on Ru, Rh and Ir, derived from measurements, the mean absolute error was 0.33 eV (29% of the mean size) in rev-vdW-DF2, 0.49 (43%) in r²SCAN+rVV10, 0.33 (29%) in optB88-vdW and 0.29 (25%) in RPBE. In rev-vdW-DF2, all of them were too strong. RPBE's error is mostly that of NH₃ and two alkanes, which it binds too weakly or not at all. In rev-vdW-DF2, 7 differences between them of over 0.2 eV (0.61 on average) were 25% off, and 100% had the right sign. So rev-vdW-DF2 missed our pass mark (0.2 eV and 25%, with differences under 50% off and 85% right in sign). Trends between faces are barely tested. No measured case had a halogen, a precursor or a large ligand, or was on Mo or a compound.", "Against the 7 densest layers seen in vacuum on Ru and Rh, the mean absolute error was 0.10 of a layer (17% of the mean size) in rev-vdW-DF2, 0.14 (23%) in r²SCAN+rVV10, 0.10 (17%) in optB88-vdW and 0.08 (14%) in RPBE. Ours end where one more molecule binds by under 30 kT, partly at assumed temperatures, and Cl's and Br's were 56% and 31% too dense in rev-vdW-DF2, though slow sticking may limit the measured ones. Against 2 measured falls of binding with coverage on Ru, the mean absolute error was 0.18 eV (41% of the mean size) in rev-vdW-DF2, 0.15 (34%) in r²SCAN+rVV10, 0.18 (40%) in optB88-vdW and 0.07 (16%) in RPBE. So rev-vdW-DF2 met our pass mark (20% in the layers, and 0.2 eV and 50% in the falls). No measured case was of a large ligand, or on Mo or a compound.", "For 42 random fragments and faces, a search twice as long from another seed differed by 0.010 eV a copy on average over 216 counts (4% of their mean change with coverage), and 0.24 at worst, where no atom of the slab had moved by over 0.8 Å. Where one had, it was 0.037 eV a copy on average over 69 counts (11% of their mean change with coverage), and 0.23 at worst.", "In 54 random cases with no spin in the narrower cells, VASP's r²SCAN+rVV10 gave the changes in a copy's mean energy with coverage within 0.011 eV of this program's on average (2.4% of their mean size), and 0.05 eV at worst."], "search": "At each count the learned potential PET-MAD began 80 to 96 relaxations, of ordered and random arrangements and of changes to the lowest. Another learned potential also ranked the lowest, with short anneals. DFT relaxed up to 5 of each count, and a lower one may exist.", "reaction": "7 CH4(g) → dmpd* + 8.5 H2(g)", "how_to_read": "A further copy's energy is the mean for those added since the row before. Structures have z from the clean slab's highest atom, and leave out H. Distances between copies leave out H.", "clean_face_in_rev-vdW-DF2": {"sides_Å": [[13.55, 0.0], [-6.78, 11.74]], "repeats_of_its_smallest_cell": 25, "work_function_eV": 5.29, "highest_atoms_Å": "Ru 0.00 1.57 -2.07; Ru -1.36 3.91 -2.07; Ru -2.71 6.26 -2.07; Ru -4.07 8.61 -2.07; Ru -5.42 10.96 -2.07; Ru 2.71 1.57 -2.07; Ru 1.35 3.91 -2.07; Ru 0.00 6.26 -2.07; Ru -1.36 8.61 -2.07; Ru -2.71 10.96 -2.07; Ru 5.42 1.57 -2.07; Ru 4.06 3.91 -2.07; Ru 2.71 6.26 -2.07; Ru 1.35 8.61 -2.07; Ru 0.00 10.96 -2.07; Ru 8.13 1.57 -2.07; Ru 6.78 3.91 -2.07; Ru 5.42 6.26 -2.07; Ru 4.06 8.61 -2.07; Ru 2.71 10.96 -2.07; Ru 10.84 1.57 -2.07; Ru 9.49 3.91 -2.07; Ru 8.13 6.26 -2.07; Ru 6.77 8.61 -2.07; Ru 5.42 10.96 -2.07; Ru 1.35 0.78 0.00; Ru 0.00 3.13 0.00; Ru -1.36 5.48 0.00; Ru -2.71 7.83 0.00; Ru -4.07 10.17 0.00; Ru 4.06 0.78 0.00; Ru 2.71 3.13 0.00; Ru 1.35 5.48 0.00; Ru 0.00 7.83 0.00; Ru -1.36 10.17 0.00; Ru 6.78 0.78 0.00; Ru 5.42 3.13 0.00; Ru 4.06 5.48 0.00; Ru 2.71 7.83 0.00; Ru 1.35 10.17 0.00; Ru 9.49 0.78 0.00; Ru 8.13 3.13 0.00; Ru 6.78 5.48 0.00; Ru 5.42 7.83 0.00; Ru 4.06 10.17 0.00; Ru 12.20 0.78 0.00; Ru 10.84 3.13 0.00; Ru 9.49 5.48 0.00; Ru 8.13 7.83 0.00; Ru 6.78 10.17 0.00"}, "layers": [{"copies": 1, "per_nm²": 0.6, "each_further_copy_eV": {"rev-vdW-DF2": 3.91, "r²SCAN+rVV10": 4.29, "optB88-vdW": 4.15, "RPBE": 6.95, "range": "3.04 eV, 63% of their mean size (0.38 eV without RPBE)", "signs": "agree"}, "in_rev-vdW-DF2": {"copies_by_their_bonds": {"C to 1 Ru (×3); C to 3 Ru (×2); H to 1 Ru": 1}, "bonds_to_the_slab_Å": {"C–Ru": "2.13 to 2.52", "H–Ru": "2.01"}, "mean_bader_charge_e": -0.58, "work_function_eV": 4.45, "largest_move_of_a_slab_atom_Å": 0.11, "structure_Å": "C -0.10 9.24 1.81; C -0.24 7.83 2.19; C 0.79 7.18 3.07; C -1.53 7.16 2.01; C -2.84 7.76 2.22; C -4.00 6.98 1.78; C -3.10 8.88 3.20"}}, {"copies": 2, "per_nm²": 1.3, "each_further_copy_eV": {"rev-vdW-DF2": 4.29, "r²SCAN+rVV10": 4.68, "optB88-vdW": 4.51, "RPBE": 7.39, "range": "3.10 eV, 59% of their mean size (0.39 eV without RPBE)", "signs": "agree"}, "mean_of_all_copies_eV": {"rev-vdW-DF2": 4.1, "r²SCAN+rVV10": 4.48, "optB88-vdW": 4.33, "RPBE": 7.17}, "in_rev-vdW-DF2": {"copies_by_their_bonds": {"C to 1 Ru (×3); C to 3 Ru (×2); H to 1 Ru": 2}, "bonds_to_the_slab_Å": {"C–Ru": "2.12 to 2.51", "H–Ru": "1.95 to 1.99"}, "to_the_nearest_other_copy_Å": "3.85", "mean_bader_charge_e": -0.66, "work_function_eV": 3.85, "largest_move_of_a_slab_atom_Å": 0.14, "structure_Å": "C 9.52 2.50 1.80; C 10.66 3.32 2.20; C 11.69 2.75 3.14; C 10.61 4.77 2.02; C 9.44 5.61 2.23; C 9.56 7.01 1.78; C 8.32 5.29 3.19; C 4.04 -0.80 1.75; C 4.16 0.58 2.24; C 5.29 0.91 3.19; C 2.99 1.42 2.04; C 2.92 2.88 2.21; C 4.04 3.71 1.77; C 1.92 3.43 3.19"}}, {"copies": 3, "per_nm²": 1.9, "each_further_copy_eV": {"rev-vdW-DF2": 4.41, "r²SCAN+rVV10": 4.88, "optB88-vdW": 4.52, "RPBE": 7.59, "range": "3.18 eV, 59% of their mean size (0.47 eV without RPBE)", "signs": "agree"}, "mean_of_all_copies_eV": {"rev-vdW-DF2": 4.2, "r²SCAN+rVV10": 4.61, "optB88-vdW": 4.4, "RPBE": 7.31}, "in_rev-vdW-DF2": {"copies_by_their_bonds": {"C to 1 Ru (×3); C to 2 Ru (×2); H to 1 Ru (×2)": 2, "C to 1 Ru (×3); C to 2 Ru; C to 3 Ru; H to 1 Ru": 1}, "bonds_to_the_slab_Å": {"C–Ru": "2.12 to 2.37", "H–Ru": "1.96 to 1.99"}, "to_the_nearest_other_copy_Å": "3.93", "mean_bader_charge_e": -0.71, "work_function_eV": 3.51, "largest_move_of_a_slab_atom_Å": 0.14, "structure_Å": "C 6.39 4.10 1.88; C 7.58 3.26 2.17; C 7.34 2.09 3.10; C 8.89 3.84 1.96; C 10.21 3.22 2.21; C 10.46 1.83 1.87; C 11.08 3.89 3.24; C 4.11 8.63 1.76; C 2.86 8.04 2.25; C 2.01 8.84 3.20; C 2.74 6.61 2.03; C 1.53 5.80 2.20; C 0.23 6.35 1.80; C 1.59 4.66 3.17; C -4.04 8.17 1.88; C -3.91 9.62 2.17; C -2.79 10.00 3.10; C -5.07 10.47 1.96; C -5.20 11.92 2.19; C -4.12 12.84 1.87; C -6.24 12.35 3.20"}}, {"copies": 4, "per_nm²": 2.5, "each_further_copy_eV": {"rev-vdW-DF2": 5.85, "r²SCAN+rVV10": 6.38, "optB88-vdW": 5.97, "RPBE": 9.52, "range": "3.67 eV, 53% of their mean size (0.53 eV without RPBE)", "signs": "agree"}, "mean_of_all_copies_eV": {"rev-vdW-DF2": 4.62, "r²SCAN+rVV10": 5.05, "optB88-vdW": 4.79, "RPBE": 7.86}, "in_rev-vdW-DF2": {"copies_by_their_bonds": {"C to 1 Ru (×3); C to 2 Ru; C to 3 Ru; H to 1 Ru": 1, "C to 1 Ru (×3); C to 3 Ru (×2); H to 1 Ru (×2)": 1, "C to 1 Ru (×3); C to 2 Ru (×2); H to 1 Ru (×2)": 1, "C to 1 Ru (×3); C to 3 Ru (×2); H to 1 Ru": 1}, "bonds_to_the_slab_Å": {"C–Ru": "2.12 to 2.54", "H–Ru": "1.91 to 2.00"}, "to_the_nearest_other_copy_Å": "3.33 to 3.40", "mean_bader_charge_e": -0.76, "work_function_eV": 3.29, "largest_move_of_a_slab_atom_Å": 0.16, "structure_Å": "C 1.54 11.83 1.85; C 2.96 11.96 2.18; C 3.34 12.92 3.30; C 3.64 10.64 2.20; C 5.04 10.41 2.30; C 6.06 11.36 1.87; C 5.47 9.34 3.28; C 5.39 6.27 1.76; C 6.56 5.56 2.28; C 6.42 4.55 3.39; C 7.84 6.15 1.95; C 9.12 5.46 2.18; C 9.27 4.07 1.73; C 9.96 5.92 3.34; C 0.31 3.37 2.14; C 0.94 4.72 2.25; C 1.95 4.95 3.34; C 0.09 5.81 1.84; C 0.21 7.23 2.22; C 1.39 7.99 1.87; C -0.54 7.72 3.44; C -2.70 9.60 1.75; C -3.83 10.39 2.23; C -4.61 9.85 3.40; C -3.82 11.84 2.00; C -2.66 12.67 2.23; C -2.77 14.06 1.78; C -1.65 12.36 3.31"}}, {"copies": 5, "per_nm²": 3.1, "each_further_copy_eV": {"rev-vdW-DF2": 8.48, "r²SCAN+rVV10": 9.3, "optB88-vdW": 8.09, "RPBE": 10.79, "range": "2.70 eV, 29% of their mean size (1.21 eV without RPBE)", "signs": "agree"}, "mean_of_all_copies_eV": {"rev-vdW-DF2": 5.39, "r²SCAN+rVV10": 5.9, "optB88-vdW": 5.45, "RPBE": 8.45}, "in_rev-vdW-DF2": {"copies_by_their_bonds": {"C to 1 Ru (×3); C to 2 Ru (×2); H to 1 Ru (×2)": 2, "C to 1 Ru": 1, "C to 1 Ru (×3); C to 2 Ru; C to 3 Ru; H to 1 Ru (×2)": 1, "C to 1 Ru (×2); C to 3 Ru; H to 1 Ru": 1}, "bonds_to_the_slab_Å": {"C–Ru": "2.11 to 2.51", "H–Ru": "1.88 to 1.99"}, "to_the_nearest_other_copy_Å": "3.27 to 3.34", "mean_bader_charge_e": -0.59, "work_function_eV": 3.57, "largest_move_of_a_slab_atom_Å": 0.18, "structure_Å": "C 8.91 4.27 1.87; C 8.32 5.54 2.21; C 8.88 6.35 3.36; C 6.84 5.64 2.05; C 6.15 6.93 2.22; C 6.79 8.14 1.82; C 5.14 7.07 3.33; C 5.59 2.32 2.30; C 5.85 2.96 3.61; C 4.65 3.59 4.30; C 7.02 2.78 4.30; C 7.41 3.27 5.62; C 8.34 2.59 6.33; C 6.85 4.55 6.19; C 2.74 4.70 1.71; C 1.59 5.45 2.22; C 1.75 6.43 3.35; C 0.31 4.84 1.95; C -0.96 5.50 2.25; C -1.14 6.89 1.84; C -1.66 4.91 3.44; C 2.67 9.62 1.74; C 1.82 10.71 2.18; C 0.74 10.43 3.21; C 2.47 12.06 2.26; C 3.52 12.24 3.32; C 3.67 13.42 3.95; C 4.37 11.09 3.81; C -7.21 13.32 1.87; C -5.89 12.78 2.21; C -5.15 13.42 3.36; C -5.62 11.38 1.90; C -4.39 10.63 2.24; C -3.09 11.15 1.83; C -4.39 9.78 3.48"}}, {"copies": 6, "per_nm²": 3.8, "each_further_copy_eV": {"rev-vdW-DF2": 7.37, "r²SCAN+rVV10": 8.16, "optB88-vdW": 6.82, "RPBE": 8.61, "range": "1.79 eV, 23% of their mean size (1.34 eV without RPBE)", "signs": "agree"}, "mean_of_all_copies_eV": {"rev-vdW-DF2": 5.72, "r²SCAN+rVV10": 6.28, "optB88-vdW": 5.68, "RPBE": 8.47}, "in_rev-vdW-DF2": {"copies_by_their_bonds": {"C to 2 Ru; H to 1 Ru": 2, "C to 3 Ru; H to 1 Ru (×2)": 1, "C to 1 Ru (×2); C to 2 Ru (×2); C to 3 Ru; H to 1 Ru (×3)": 1, "C to 1 Ru": 1, "C to 1 Ru (×3); C to 2 Ru; C to 3 Ru; H to 1 Ru (×2)": 1}, "bonds_to_the_slab_Å": {"C–Ru": "2.15 to 2.47", "H–Ru": "1.83 to 2.01"}, "to_the_nearest_other_copy_Å": "3.27 to 3.45", "mean_bader_charge_e": -0.44, "work_function_eV": 3.71, "largest_move_of_a_slab_atom_Å": 0.2, "structure_Å": "C 6.78 8.76 1.76; C 7.34 8.78 3.15; C 8.12 10.02 3.48; C 7.01 7.82 4.06; C 7.35 7.68 5.47; C 6.62 6.82 6.23; C 8.46 8.46 6.13; C 1.29 13.53 1.74; C 0.12 12.85 2.29; C 0.36 11.86 3.40; C -1.16 13.42 1.94; C -2.47 12.90 2.32; C -3.63 13.65 1.89; C -2.68 11.99 3.51; C -3.94 3.30 4.94; C -2.67 3.61 4.58; C -1.89 4.59 5.43; C -2.09 2.94 3.43; C -0.81 2.87 2.97; C -0.43 1.93 1.89; C 0.37 3.58 3.59; C 6.02 12.10 5.87; C 5.21 11.07 5.51; C 4.78 10.07 6.55; C 4.70 11.05 4.14; C 4.06 10.08 3.43; C 3.42 10.45 2.14; C 3.85 8.67 3.91; C 2.77 4.49 5.88; C 3.93 4.15 5.27; C 4.92 3.28 6.00; C 4.19 4.64 3.92; C 5.36 4.72 3.21; C 5.38 5.47 1.94; C 6.71 4.28 3.73; C -2.55 8.92 1.94; C -2.43 7.49 2.15; C -3.43 6.72 2.97; C -1.13 6.86 1.89; C 0.12 7.47 2.27; C 1.34 6.83 1.77; C 0.22 8.35 3.49"}}], "denser_layers": "With 7 copies DFT's relaxations left no such layer: a copy rose out of contact with the slab (2 starts). So the last row is where the search ended, and a real layer may saturate before or after it.", "unevenness": "In rev-vdW-DF2 these counts lie above patches of a thinner and a denser layer: 5 (0.56 eV a cell). Either the copies gather into islands, or the cell or the search missed a lower arrangement.", "whether_the_methods_agree_on_further_copies": {"margin_eV": 0.05, "on_each_member's_sign": {"agree": 6, "disagree": 0}, "on_each_pair's_order": {"agree": 13, "disagree": 1, "too_close_to_tell": 1}}, "run_times": ["a search for a fragment's layers with the learned potential PET-MAD (244 atoms): 5,777 s on 16 vCPUs (AMD EPYC).", "anneals by molecular dynamics, and relaxations with a learned potential, and not DFT, 7 runs (118 to 226 atoms): 63 to 154 s each on one shared H100.", "relaxations with a learned potential, and not DFT, 7 runs (118 to 226 atoms): 1 to 7 s each on one shared H100.", "rev-vdW-DF2 relaxation of a slab in our DFT code, 29 runs (100 to 226 atoms): 74 to 1,495 s each on 16 vCPUs (AMD EPYC).", "rev-vdW-DF2 single point on a slab in our DFT code, with a search for lower electronic states, 6 runs (100 to 172 atoms): 43 to 1,099 s each on 16 vCPUs (AMD EPYC).", "r²SCAN+rVV10 single point on a slab in our DFT code, with a search for lower electronic states, 6 runs (100 to 190 atoms): 330 to 667 s each on 16 vCPUs (AMD EPYC).", "optB88-vdW single point on a slab in our DFT code, with a search for lower electronic states, 6 runs (100 to 190 atoms): 94 to 158 s each on 16 vCPUs (AMD EPYC).", "RPBE single point on a slab in our DFT code, with a search for lower electronic states, 6 runs (100 to 190 atoms): 73 to 134 s each on 16 vCPUs (AMD EPYC).", "a run of our DFT code that needed more memory (190 atoms): 319 s on 16 vCPUs (AMD EPYC).", "rev-vdW-DF2 single point on a slab in our DFT code, with a search for lower electronic states, 2 runs (190 to 208 atoms): 420 to 741 s each on 32 vCPUs (AMD EPYC).", "r²SCAN+rVV10 single point on a slab in our DFT code, with a search for lower electronic states (208 atoms): 238 s on 32 vCPUs (AMD EPYC).", "optB88-vdW single point on a slab in our DFT code, with a search for lower electronic states (208 atoms): 76 s on 32 vCPUs (AMD EPYC).", "RPBE single point on a slab in our DFT code, with a search for lower electronic states (208 atoms): 63 s on 32 vCPUs (AMD EPYC)."]}